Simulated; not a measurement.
{"formula": "TiRhIn", "space_group": "P4/mmm", "property": "orbital make-up of the electronic states", "method": {"name": "r²SCAN, with Löwdin's projections of the states", "program": "our DFT code", "known_error": "In our tests on 61 crystals, our DFT code and VASP agreed within 0.05 eV on a centre and 1 point on a share nine times in ten, but another choice of orbitals often changes a share by 10 to 60% of itself, and typically moves a centre by 0.1 eV, or by 0.3 for an early metal's d and 0.7 for a metal's p."}, "notes": ["Our DFT code projects the states on free atoms' orbitals, made orthogonal by Löwdin's method, and our own script averages over energy, so counts and shares are approximate.", "A shell's centre is the mean energy of the middle 80% of its filled states, over all its element's atoms, and its marks are the means around their 10% and 90% points. Its count includes its share of the bonds, so a formally empty shell has one too.", "Energies are from the Fermi level, and states are counted down to −12 eV, or −17 for Ti 3d, In 5s and In 5p. A shell may have gaps between its marks, so its centre is a mean and needn't be a level. Weight in a distant band can pull a mark far out, and the centre too.", "Densities of states are of both spins, and are converged to about 5%, except beside narrow peaks and in dips. Those at the Fermi level are averaged over about 0.1 eV, so beside a steep edge they take in its tail.", "The rest of the states lies in shells that aren't named, such as most elements' outer s, or in no orbital, as between the atoms. Most metals' empty p shells aren't projected on, so their neighbours' counts and shares take in part of that weight.", "These states are calculated without spin–orbit coupling, which would split In 5p."], "caution": "The crystal's structure or ground state is in some doubt; see the notes after the results.", "structure": {"cell": {"a": 2.997, "c": 11.317}, "sites": [["Ti", "2g", 0, 0, 0.3035], ["Rh", "2h", 0.5, 0.5, 0.1688], ["In", "1a", 0, 0, 0], ["In", "1d", 0.5, 0.5, 0.5]], "relaxed_in": "r²SCAN", "starting_structure": "a calculated one from the Alexandria database"}, "values": {"filled_shells": {"Ti 3d": {"electrons_per_atom": 2.8, "centre_eV": -2.12, "lower_mark_eV": -4.4, "upper_mark_eV": -0.4}, "Rh 4d": {"electrons_per_atom": 8.4, "centre_eV": -3.17, "lower_mark_eV": -4.6, "upper_mark_eV": -1.7}, "In 5s": {"electrons_per_atom": 1.0, "centre_eV": -6.6, "lower_mark_eV": -9.3, "upper_mark_eV": -2.7}, "In 5p": {"electrons_per_atom": 2.3, "centre_eV": -3.64, "lower_mark_eV": -7.5, "upper_mark_eV": -0.9}}, "states_at_the_fermi_level_per_eV_per_atom": 0.33, "mean_states_per_eV_per_atom_in_ranges_from_the_fermi_level": {"−1.5 to 0 eV": 0.54, "−0.3 to 0 eV": 0.26, "0 to 0.3 eV": 1.0, "0 to 1.5 eV": 0.92}, "shares_at_the_fermi_level_percent": {"Ti 3d": 54, "Rh 4d": 29, "In 5p": 11, "In 5s": 1, "the rest": 6}, "states_at_the_fermi_level_per_eV_per_atom_of_its_element": {"Ti 3d": 0.53, "Rh 4d": 0.28, "In 5s": 0.006, "In 5p": 0.11}}, "ground_state": {"method": "r²SCAN", "program": "our DFT code", "energy_above_hull_meV_per_atom": 77, "magnetic_order": "antiferromagnetic"}, "notes_on_the_results": {"notes": ["Within 1.5 eV of the Fermi level the density of states, per eV and atom and averaged over about 0.1 eV, is highest (1.38) at +0.25 eV. It stays above half of that from +0.12 to +1.03 eV. Within 1.5 eV of the Fermi level it is lowest (0.25) at −0.15 eV.", "The remaining notes are on the crystal's structure and ground state.", "Only some starts reach its moments, and DFT often gives such a metal moments that the real one lacks, so this one's may not be real."]}, "run_times": {"this_property": ["Our DFT code, r²SCAN single point with density of states (6 atoms, 576 k-points, 2,904-point k-mesh for the density of states, spin-polarised): 94 s on 16 vCPUs (Intel Xeon)."]}}